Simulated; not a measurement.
{"formula": "CrNbO4", "space_group": "P2/c", "property": "effective masses", "method": {"name": "r²SCAN+U without spin–orbit coupling or phonons, as the bare bands' conductivity masses, averaged over each edge's carriers at 300 K", "program": "The DFT code and BoltzTraP2 26.3.1"}, "notes": ["A carrier's mass is the harmonic mean over directions.", "The distance to the next band is the least at one k-point, among the states within 0.1 eV of the edge.", "The moments are held in their order, which a real crystal may have lost at 300 K. Another order, even of nearly the same energy, can halve or double a heavy mass.", "These masses can depend strongly on the U, and with the same U two codes differed by a quarter in one of our tests. Real carriers in such a crystal may hop as small polarons, which are left out.", "The remaining notes are on the crystal's structure and ground state.", "In our tests on oxides, the gap in r²SCAN with a U missed measured ones by 0.5 eV on average, and was about as often too wide as too narrow.", "r²SCAN+U can choose the wrong magnetic order, or give one to a crystal that really has none."], "caution": "Some of these results are doubtful; see the notes after them.", "values": {"electron_mass_mₑ": 1.7, "electron_masses_by_direction_mₑ": {"at 15° from c": 1.1, "along b": 1.8, "at 15° from the normal to the bc plane": 2.9}, "electron_density_of_states_mass_mₑ": 1.7, "effective_density_of_conduction_states_at_300_K_per_cm3": 5.6e+19, "distance_to_the_next_conduction_band_of_its_spin_eV": 0.07, "hole_mass_mₑ": 5.4, "hole_masses_by_direction_mₑ": {"at 2° from [101]": 4.2, "along b": 4.6, "at 7° from [10−1]": 10}, "hole_density_of_states_mass_mₑ": 4.8, "effective_density_of_valence_states_at_300_K_per_cm3": 2.6e+20, "distance_to_the_next_valence_band_of_its_spin_eV": 0.12}, "structure": {"cell": {"a": 4.594, "b": 5.578, "c": 5, "beta": 91.07}, "sites": [["Cr", "2e", 0, 0.1505, 0.25], ["Nb", "2f", 0.5, 0.6783, 0.25], ["O", "4g", 0.2289, 0.1138, 0.9196], ["O", "4g", 0.2729, 0.3855, 0.4206]], "relaxed_in": "r²SCAN+U (U = 1 eV on Cr)", "starting_structure": "a calculated one from the Alexandria database"}, "ground_state": {"method": "r²SCAN+U", "program": "dft", "energy_above_hull_meV_per_atom": 0, "magnetic_order": "antiferromagnetic"}, "notes_on_the_results": {"notes": ["The magnetic cell is twice as large as the crystal's primitive cell. That folds the bands, so the next band can be the same one, brought from another wavevector."], "on_the_method": {"known_error": "We have no test on magnets or on bands as narrow as its holes', whose masses depend strongly on the functional and the U, and whose real carriers often hop as small polarons."}}, "run_times": {"this_property": ["r²SCAN+U single point with band energies, 6 runs (24 atoms, 150 k-points, spin-polarised): from 20 s (bands at 5 k-points) to 56 s (bands at 320 k-points) on 16 vCPUs (AMD EPYC), summing to 3.9 min.", "BoltzTraP2, band interpolation and Boltzmann transport (24 atoms, 14 bands, 593 irreducible k-points): 43 s on 4 vCPUs (AMD EPYC).", "Together these used 65 vCPU-minutes."]}}